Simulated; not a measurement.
{"formula": "SrBi2Nb2O9", "space_group": "Cmc2_1", "property": "relaxed structure and formation energy", "method": {"name": "r²SCAN", "program": "dft", "known_error": "On oxides and halides in our tests, it missed measured formation enthalpies by 0.07 eV per atom and volumes by 1% on average. Its competing phases and elements may have used one too. Put on one zero, their energies agreed within 0.13 meV per atom in nine of ten, but about one magnetic run in fifty ended in another state."}, "notes": ["A learned potential took the relaxation's first steps, and DFT finished it. No distortion of lower symmetry was looked for, except any that an order of spins or orbitals brings, so the crystal may be unstable against one.", "The values with spin–orbit coupling rest on a further run, with no atom moved. All the others leave it out. In our tests on four compounds of Pb, formation energies lay 0.12 eV per atom below measured enthalpies on average without the coupling, and 0.03 below with it.", "The hull is built from a list of measured and predicted phases of these elements, in the same method. Most of those were relaxed by a learned potential and then loosely by DFT, which in a few left the potential's cell as it was.", "In our tests the cohesive energies of 22 transition metals missed by 0.4 eV per atom on average, and a compound carries its elements' errors in proportion.", "Without spin–orbit coupling, which lowers free atoms of Tl, Pb, Bi and Po, the cohesive energy is too high.", "A label such as O1 counts that element's sites, in the structure's order.", "The formation energy is relative to fcc Sr (ferromagnetic in r²SCAN, unlike the real metal; the moments lower that metal by about 8 meV per Sr atom), rhombohedral Bi, bcc Nb and O₂ molecules.", "Our list of phases has no other structure of this formula, so none was compared."], "structure": {"cell": {"a": 24.981, "b": 5.573, "c": 5.591}, "sites": [["Sr", "4a", 0, 0.25, 0], ["Bi", "8b", 0.1998, 0.2188, 0.078], ["Nb", "8b", 0.0835, 0.2504, 0.4966], ["O", "4a", 0, 0.297, 0.4636], ["O", "8b", 0.0675, 0.0188, 0.7378], ["O", "8b", 0.0847, 0.4754, 0.1987], ["O", "8b", 0.1567, 0.1833, 0.4613], ["O", "8b", 0.2501, 0.479, 0.2829]], "relaxed_in": "r²SCAN", "before_relaxation": {"source": "a calculated one from the Materials Project", "space_group": "Cmc2_1", "cell": {"a": 25.405, "b": 5.648, "c": 5.688}, "sites": [["Sr", "4a", 0, 0.2484, 0], ["Bi", "8b", 0.2003, 0.2138, 0.0822], ["Nb", "8b", 0.0827, 0.2513, 0.4919], ["O", "4a", 0, 0.3065, 0.4506], ["O", "8b", 0.0653, 0.0242, 0.7326], ["O", "8b", 0.0863, 0.471, 0.1856], ["O", "8b", 0.1551, 0.1689, 0.4544], ["O", "8b", 0.2493, 0.4784, 0.291]]}}, "values": {"formation_energy_eV_per_atom": -2.496, "energy_above_hull_meV_per_atom": 0, "cohesive_energy_eV_per_atom": 5.69, "band_gap_eV": 2.82, "gap_is_direct": true, "least_direct_gap_eV": 2.82, "density_g_per_cm3": 7.13, "volume_Å3_per_atom": 13.9, "magnetic_order": "none", "formation_energy_with_spin_orbit_eV_per_atom": -2.429, "band_gap_with_spin_orbit_eV": 2.84, "least_direct_gap_with_spin_orbit_eV": 2.84, "dimensions_of_bonding": 3, "is_polar": true, "nearest_neighbours_Å": {"Nb–O": 1.88, "Bi–O": 2.16, "Sr–O": 2.53}, "neighbours": {"Sr": "12 O at 2.53 to 3.11 Å [SrO₁₂ cuboctahedron]", "Bi": "6 O at 2.16 to 2.67 Å", "Nb": "6 O at 1.88 to 2.12 Å [NbO₆ octahedron, uneven bonds, angles 81 to 102°]", "O1": "2 Nb at 2.11 Å (163° apart) and 4 Sr (2 at 2.53 to 2.60 and 2 at 3.01 to 3.05 Å)", "O2": "2 Nb at 1.91 and 2.12 Å (157° apart) and 2 Sr at 2.58 and 2.62 Å", "O3": "2 Nb at 1.90 and 2.08 Å (163° apart) and 2 Sr at 2.70 and 3.11 Å", "O4": "1 Nb at 1.88 Å and 2 Bi at 2.41 and 2.57 Å", "O5": "4 Bi (3 at 2.16 to 2.35 and 1 at 2.67 Å)"}, "shortest_distances_of_other_pairs_Å": {"Sr–Nb": 3.47, "Bi–Bi": 3.71, "Bi–Nb": 3.73, "Nb–Nb": 3.94, "Sr–Sr": 3.95}, "lowest_mixture_of_other_formulas": [{"formula": "Bi4Nb2O11", "space_group": "P-1", "share_of_atoms": 0.607, "formation_energy_eV_per_atom": -2.01, "structure_is_by_analogy": true}, {"formula": "Sr2Nb2O7", "space_group": "Cmc2_1", "share_of_atoms": 0.393, "formation_energy_eV_per_atom": -3.201, "structure_is_from": "the Materials Project"}], "energy_above_that_mixture_meV_per_atom": -18}, "measured": ["Measured: band gap 3.43 eV (orthorhombic).", "Measured: band gap 3.43 eV (powder, UV-visible absorption edge).", "Measured: density 7.275 g/cm³ (from XRD lattice parameters).", "Measured: density 7.293 g/cm³ (orthorhombic Aurivillius, ceramic, X-ray density, XRD Rietveld refinement).", "Measured: volume 13.53 Å³/atom (diffraction)."], "notes_on_the_results": {"notes": ["Through its 12 O, Sr shares faces with 4 Sr and 8 Nb, and corners with 4 Sr. Through its 6 O, Bi shares edges with 6 Bi, and corners with 2 Bi (Bi–O–Bi 117°) and 2 Nb. Through its 6 O, Nb shares faces with 4 Sr, and corners with 2 Bi and 5 Nb (Nb–O–Nb 157 to 163°).", "The relaxed crystal is itself among the listed phases, one from the Materials Project, and the Materials Project or the COD lists a sample in its space group.", "No moments survive from a start with parallel spins.", "The band gap is direct, at the zone-boundary point k = (1, 0, 0). The conduction bands are as low at Γ, to within 0.01 eV. Here k is in the reciprocal axes of the conventional cell.", "Without spin–orbit coupling, a wide gap in r²SCAN of an oxide of Bi is typically within about 10% of the measured edge of absorption."]}, "run_times": {"relaxation_and_ground_state": ["The learned potential PET-MAD, first guess at the structure, which DFT may not use (28 atoms): 14 s on 4 vCPUs (AMD EPYC).", "r²SCAN single point, 2 runs (28 atoms): 13 s (20 k-points) and 30 s (36 k-points, spin-polarised) on 4 vCPUs (AMD EPYC).", "r²SCAN single point (28 atoms, 100 k-points): 50 s on 16 vCPUs (Intel Xeon).", "r²SCAN relaxation (28 atoms, 36 k-points, 8 steps): 29 s on 16 vCPUs (AMD EPYC).", "r²SCAN single point with band energies (28 atoms, 36 k-points, bands at 43 k-points): 20 s on 16 vCPUs (Intel Xeon).", "r²SCAN single point with band energies (28 atoms, 36 k-points, bands at 10 k-points): 17 s on 4 vCPUs (AMD EPYC).", "r²SCAN+SOC single point with band energies (28 atoms, 20 k-points, bands at 9 k-points): 24 s on 16 vCPUs (AMD EPYC).", "Together these used 38 vCPU-minutes."]}}